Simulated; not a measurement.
{"formula": "Bi5Nb3O15", "space_group": "Pnc2", "property": "spin–orbit splittings at the band edges", "method": {"name": "r²SCAN with spin–orbit coupling", "program": "dft", "known_error": "In our tests on 11 semiconductors with no atom heavier than tellurium, r²SCAN's split-off energies were typically 5% under the measured ones (in Carrier and Wei, arXiv:cond-mat/0403409), while its gaps are usually too narrow, and its spin splittings have had only one test against measurement (Sakano et al., arXiv:1205.3005)."}, "notes": ["The bands, and so the gap, were made self-consistent with spin–orbit coupling, with no atom moved.", "Coordinates of k are in the reciprocal axes of the conventional cell.", "The remaining notes are on the crystal's structure and ground state.", "The gap in r²SCAN+rVV10 is typically 20 to 30% too narrow, by our tests."], "structure": {"cell": {"a": 21.428, "b": 5.459, "c": 5.53}, "sites": [["Bi", "2a", 0, 0, 0], ["Bi", "4c", 0.257, 0.0097, 0.0581], ["Bi", "4c", 0.3765, 0.5206, 0.0155], ["Nb", "2b", 0.5, 0, 0.0751], ["Nb", "4c", 0.1093, 0.0004, 0.5808], ["O", "2a", 0, 0, 0.6177], ["O", "4c", 0.0904, 0.771, 0.8681], ["O", "4c", 0.0885, 0.2445, 0.853], ["O", "4c", 0.1919, 0.0082, 0.5864], ["O", "4c", 0.3063, 0.7496, 0.3251], ["O", "4c", 0.3084, 0.2444, 0.3134], ["O", "4c", 0.4117, 0.5922, 0.6356], ["O", "4c", 0.4804, 0.2458, 0.3635]], "relaxed_in": "r²SCAN+rVV10", "starting_structure": "a calculated one from the Materials Project"}, "values": {"r²SCAN_gap_without_the_coupling_eV": 1.72, "r²SCAN_gap_with_the_coupling_eV": 1.81, "valence_top_at": "Γ", "conduction_bottom_at": "Γ", "valence_spin_splitting_meV": 0, "valence_spin_splitting_coefficient_α_eV_Å": "under 0.05", "conduction_spin_splitting_meV": 0, "conduction_spin_splitting_coefficient_α_eV_Å": "under 0.05"}, "ground_state": {"method": "r²SCAN+rVV10", "program": "dft", "energy_above_hull_meV_per_atom": 14, "magnetic_order": "none"}, "notes_on_the_results": {"notes": ["Without the coupling, neither edge is a threefold level that lies clear of the other bands, so no split-off energy is given.", "Spins at the valence edge: the band's two branches lie within 1 meV of each other. Near Γ they have no splitting that is linear in k, or one with a coefficient under 0.05 eV Å.", "Spins at the conduction edge: the band's two branches lie within 1 meV of each other. Near the zone-boundary point k = (0.5, 0, 0) they have no splitting that is linear in k, or one with a coefficient under 0.05 eV Å."]}, "run_times": {"this_property": ["r²SCAN single point (46 atoms, 16 k-points): 37 s on 4 vCPUs (AMD EPYC).", "r²SCAN single point (46 atoms, 64 k-points): 38 s on 16 vCPUs (AMD EPYC).", "r²SCAN single point with band energies, 2 runs (46 atoms, 16 k-points): 26 s (bands at 10 k-points) and 49 s (bands at 50 k-points) on 16 vCPUs (AMD EPYC).", "r²SCAN+SOC single point with band energies (46 atoms, 16 k-points, with a search for the band edges over many further k-points): 5.8 min on 16 vCPUs (AMD EPYC).", "Together these used 2.1 vCPU-hours."]}}